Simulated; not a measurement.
{"formula": "Hg3BeTe4", "space_group": "P-43m", "property": "Raman spectrum", "method": {"name": "harmonic modes at Γ, from force constants by displacements in r²SCAN+rVV10, and Born charges and Raman tensors by perturbation theory in r²SCAN, with Placzek's formula for a powder's areas at 532 nm and 300 K, off resonance", "program": "The DFT code, with our own scripts for the modes, their symmetries and their areas", "known_error": "In our tests on 40 insulators, half of 110 measured Raman lines were met within 1.4%, and nine in ten within 7%."}, "notes": ["Strongest means of largest area. Widths aren't calculated, and a narrow line may stand taller.", "Only a few kinds of bond are examined in naming a mode's motion, so it may also stretch others.", "The values leave out spin–orbit coupling.", "The remaining notes are on the crystal's structure and ground state.", "The ground state's two gaps alone don't show whether spin–orbit coupling has inverted the bands.", "Without spin–orbit coupling, a narrow gap in r²SCAN+rVV10 of a compound of Sb, Te, Hg or Tl can be too wide as well as too narrow.", "With spin–orbit coupling a gap in r²SCAN+rVV10 is usually too narrow, unless the bands are inverted, so it needn't be nearer the real one than the gap without."], "caution": "Some of these results are doubtful; see the notes after them.", "structure": {"cell": {"a": 6.295}, "sites": [["Hg", "3c", 0, 0.5, 0.5], ["Be", "1a", 0, 0, 0], ["Te", "4e", 0.227, 0.227, 0.227]], "relaxed_in": "r²SCAN+rVV10", "starting_structure": "a calculated one, made by putting other elements into a structure from the Materials Project or the Crystallography Open Database and relaxing it with the learned potential PET-OMat"}, "values": {"lines_allowed_by_symmetry": 6, "strongest_line_cm-1": null, "strongest_line_percent_of_area": null, "strongest_line_efficiency_1e-9_per_cm_per_sr": null, "total_efficiency_1e-9_per_cm_per_sr": null, "lines": [{"frequency_cm-1": 35, "symmetry": "T2", "area_percent_of_strongest": null, "kinetic_energy_and_motion": "Hg 66%, Te 31%"}, {"frequency_cm-1": 107, "symmetry": "T2", "area_percent_of_strongest": null, "kinetic_energy_and_motion": "Hg 60%, Te 39%; stretches Hg–Te"}, {"frequency_cm-1": 124, "symmetry": "T2", "area_percent_of_strongest": null, "kinetic_energy_and_motion": "Te 80%, Hg 19%; bends BeTe₄ groups"}, {"frequency_cm-1": 133, "symmetry": "A1", "area_percent_of_strongest": null, "kinetic_energy_and_motion": "Te 100%; stretches Be–Te symmetrically"}, {"frequency_cm-1": 138, "symmetry": "E", "area_percent_of_strongest": null, "kinetic_energy_and_motion": "Te 100%; bends BeTe₄ groups"}, {"frequency_cm-1": 398, "symmetry": "T2", "area_percent_of_strongest": null, "kinetic_energy_and_motion": "Be 96%; stretches Be–Te antisymmetrically"}], "optical_modes_by_where_symmetry_allows_them": {"Raman": "A1 + E", "Raman and infrared": "4T2", "neither Raman nor infrared": "2T1"}, "mean_electronic_permittivity": 11.56}, "ground_state": {"method": "r²SCAN+rVV10", "program": "dft", "energy_above_hull_meV_per_atom": 28, "magnetic_order": "none"}, "notes_on_the_results": {"notes": ["In r²SCAN+rVV10 the least direct gap is only 0.52 eV, under our limit of 0.7 eV, below which a response of third order depends strongly on the gap, and may not be converged. So the lines' areas are unsettled, and nothing that rests on them counts as a value.", "Its lines under 50 cm⁻¹ aren't counted among the strongest, in the shares or in the efficiencies. They lie close to the laser's own line, and their areas go nearly as the inverse square of an unsure frequency. As calculated, and in percent of the strongest line above 50 cm⁻¹, the area is 1498 at 35 cm⁻¹.", "By the unsettled areas, the line of largest area above 50 cm⁻¹, at 133 cm⁻¹ and of symmetry A1, has an efficiency of 5248 × 10⁻⁹ per cm and steradian, and 29% of the area of all the transverse lines above 50 cm⁻¹. Together, they have 18215 × 10⁻⁹ per cm and steradian.", "The line at 398 cm⁻¹ is 88% as strong as the strongest, so a small error could make them change places.", "In the vibration at 133 cm⁻¹, with the largest move of an atom taken as 0.1 Å, the first-order changes of length include +0.10 Å for Be–Te (2.47 Å long) and −0.04 Å for Hg–Te (2.82 Å long).", "With a least direct gap of only 0.52 eV in r²SCAN+rVV10, the Raman strengths are rough, and in our test a gap of 1.2 eV gave ZnO the wrong strongest line. They grow fast as a gap narrows, so any error in the gap shows in them, and a laser of 2.33 eV that is near the real gap, or above it, gives other strengths, by resonance.", "The lowest frequency is too near zero to tell whether the crystal would distort, since for such a vibration a real one under 20 cm⁻¹ can't be told from an imaginary one.", "Polar modes are given at their transverse frequencies, with only the Raman area that is scattered within about 15 cm⁻¹ of those. Their longitudinal and oblique waves scatter at other frequencies, up to 404 cm⁻¹, and are left out of the lines, the total and the shares.", "A separate calculation of its harmonic spectrum, by frozen waves, found no imaginary mode at its own wavevectors."]}, "run_times": {"this_property": ["r²SCAN+rVV10 finite-difference Γ-point phonons with their ground state (8 atoms, 256 k-points): 53 s on 16 vCPUs (AMD EPYC).", "r²SCAN DFPT permittivity and Born charges with their ground state (8 atoms, 256 k-points, further k-points of its own for the field's response): 38 s on 16 vCPUs (AMD EPYC).", "r²SCAN DFPT Raman tensors and χ⁽²⁾ with their ground state (8 atoms, 4×4×4 k-mesh, 9×9×9 k-mesh for the density and further k-points of its own for the field's response): 3.6 min on 16 vCPUs (AMD EPYC).", "Together these used 82 vCPU-minutes."]}}